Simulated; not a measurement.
{"property": "binding energies and charge levels of a defect pair", "host": "wurtzite GaN", "formula": "GaN", "space_group": "P6_3mc", "defect": "B on a site of Ga next to In on a site of Ga", "symbol": "B_Ga–In_Ga", "method": "The defects' values and the gaps are calculated by DFT, and not measured. The main ones are the hybrid HSE06's, with r²SCAN's beside them where those were obtained. The program is the DFT code, a plane-wave PAW code, at 420 eV, with one mean-value k-point in each supercell. In every functional the cell is held at r²SCAN's lattice, and the host's sites and the distances between them are r²SCAN's. At each charge r²SCAN relaxed many starts in the small cell (sites, bonds made or broken, spins and random moves), and the best of those in the main cell. HSE06 then relaxed the best few at the charges that might be stable, with further starts where a carrier might settle on one atom. Charged cells have Kumagai and Oba's correction (Phys. Rev. B 89, 195205), by our own code, with the static permittivity. Band edges are the perfect crystal's in the same functional, a hybrid's from a coarse mesh plus r²SCAN's change to a fine one, and they aren't shifted to the measured gap. As a check of the size, r²SCAN's lowest structures were relaxed again in the large cell. There is no spin–orbit coupling, dispersion term or vibrational energy. Each run's spin is collinear and fixed. Open shells with no net spin were tried only on dangling bonds in a covalent crystal, or where some moments had turned over by themselves. Holes on separate anions were mostly tried only with parallel spins, so their net spin is undecided.", "known_error": "Against 60 measured levels of pairs, most of them in Si and none a deep one in an oxide, this method's HSE06 missed by 0.09 eV on average and by at most 0.42, so close levels or spins may be in the wrong order, and 14 of the 60 came out metastable or at or beyond a band's edge. Against 18 measured binding energies HSE06 missed by 0.21 eV on average and by at most 0.74, nearly always binding too strongly. Other functionals' values weren't checked against measurements. Levels in wide-gap oxides and nitrides are probably less sure, since they move with the share of exact exchange. The large cell moved about 95% of r²SCAN's levels and bindings by 0.09 eV or less, though it tends to move a layered host's further. Searching 61 defects again, with three times the random moves, found a lower state in HSE06 for 5 of them, by 0.2 to 0.5 eV, and at 7 of 183 stable charges.", "definitions": "The two parts are nearest neighbours of their kinds of site, and an interstitial lies beside its partner or on an atom beside it. A binding energy is the separate parts' energy less the pair's, so it's positive where they attract. At a fixed charge the parts share it in the cheapest way that their counted states allow, which may leave a hole (h⁺) or an electron (e⁻) to the crystal. At a given Fermi level each has its own stable charge, and electrons come and go at that level. A neutral defect is the lowest of its neutral state and its charged ones with their carriers given to the crystal, at the band's edge or self-trapped. Each charge has the lowest sites, shape and spin that were found for it, so a level may join states on unlike sites. Levels are thermodynamic. Stable charges, structures and unlabelled values are HSE06's. A level at or just beyond an edge is of a localised state, and may lie inside the real gap, above all where HSE06's is too narrow. Another functional's values are for the same charges, from its own valence band, and may lie outside its own gap. They're left out where no such state was obtained in it, or its lowest isn't counted. A state isn't counted if a carrier has over 30% of its weight spread on the far half of the atoms, so shallow, hydrogen-like levels are missing, and such a donor or acceptor shows as charged across the gap. Nor is one in which the host breaks down at an extreme charge, by joining its anions with more holes than the parts bring or by further atoms leaving their sites, though most that have a milder charge's shape do count, as do most pairs with v_O at +2. Such states weren't searched in full. A state's energy is its cell's less the perfect cell's, with its electrons exchanged at the valence band's top and no reservoir for its atoms. Its nearest atoms are in Å from its middle. An atom's moment is the spin in its share of the cell, which can be a neighbour's dangling bond's. A small v is a vacancy.", "notes_with_values_in_HSE06_unless_they_name_another_method": [], "band_gap_eV": {"HSE06": 3.2, "r2SCAN": 2.35}, "binding_energies": {"at_fixed_charge": [{"reaction": "B_Ga(+1) + In_Ga(0) → B_Ga–In_Ga(+1)", "binding_eV": {"HSE06": 0.23, "r2SCAN": 0.23, "r2SCAN_in_the_large_cell": 0.22}}, {"reaction": "B_Ga(0) + In_Ga(0) → B_Ga–In_Ga(0)", "binding_eV": {"HSE06": 0.15, "r2SCAN": 0.16, "r2SCAN_in_the_large_cell": 0.12}}], "by_fermi_level_in_HSE06": [{"fermi_level": "the valence band's top", "reaction": "B_Ga(+1) + In_Ga(0) → B_Ga–In_Ga(+1)", "binding_eV": {"HSE06": 0.23}}, {"fermi_level": "mid-gap", "reaction": "B_Ga(0) + In_Ga(0) → B_Ga–In_Ga(0)", "binding_eV": {"HSE06": 0.15}}, {"fermi_level": "the conduction band's bottom", "reaction": "B_Ga(0) + In_Ga(0) → B_Ga–In_Ga(0)", "binding_eV": {"HSE06": 0.15}}], "between_neutral_defects_in_HSE06": {"binding_eV": {"HSE06": 0.15}, "with_their_carriers_in_the_crystal": []}, "further_apart_in_r2SCAN": {"charge": 0, "about": "Some pairings beyond nearest neighbours, on the nearest pair's kinds of site, each relaxed once at its spin, with no search. A negative energy means that it's bound more strongly.", "pairings": [{"sites_apart_Å": 4.5, "energy_above_the_nearest_pair_eV": {"r2SCAN": 0.15}}, {"sites_apart_Å": 4.5, "energy_above_the_nearest_pair_eV": {"r2SCAN": 0.17}}]}}, "stable_charges_in_HSE06": [1, 0], "charge_transition_levels": [{"transition": "(+1/0)", "above_valence_band_eV": {"HSE06": 0.12, "r2SCAN": -0.34, "r2SCAN_in_the_large_cell": -0.35}, "below_conduction_band_in_HSE06_eV": 3.08}], "parts_alone": {"B_Ga": {"stable_charges_in_HSE06": [1, 0], "charge_transition_levels": [{"transition": "(+1/0)", "above_valence_band_eV": {"HSE06": 0.04, "r2SCAN": -0.42, "r2SCAN_in_the_large_cell": -0.44}, "below_conduction_band_in_HSE06_eV": 3.15}]}, "In_Ga": {"stable_charges_in_HSE06": [0], "charge_transition_levels": []}}, "states": [{"method": "HSE06", "charge": 1, "stable_for_fermi_levels_eV": [0.0, 0.12], "net_spin_μB": 1, "structure": "One B lies 0.53 Å from a 4-fold site of Ga, with 3 N at 1.51 to 1.54 Å. One In lies on a 4-fold site of Ga, with 4 N at 2.09 to 2.16 Å. Those two atoms are 3.19 Å apart. Its largest moments, in μB, are 0.81 on N.", "energy_eV": {"HSE06": 1811.112}, "of_which_Kumagai_Oba_correction_eV": 0.138, "nearest_atoms": ["B 1.57 -0.01 -0.26", "In -1.57 0.01 0.26", "N 0.31 -0.82 -0.39", "N 2.89 -0.75 -0.35", "N 1.53 1.53 -0.34", "N -1.67 1.98 -0.42", "N -1.67 0.01 2.36", "N -3.33 -0.96 -0.41", "N 1.51 0.01 2.52"], "next_state_found": {"method": "HSE06", "higher_by_eV": {"HSE06": 0.14}, "net_spin_μB": 1, "structure": "One B lies 0.45 Å from a 4-fold site of Ga, with 3 N at 1.52 to 1.53 Å. One In lies on a 4-fold site of Ga, with 4 N at 2.09 to 2.20 Å. Those two atoms are 2.85 Å apart. Its largest moments, in μB, are 0.81 on N."}}, {"method": "HSE06", "charge": 0, "stable_for_fermi_levels_eV": [0.12, 3.2], "net_spin_μB": 0, "structure": "One B lies on a 4-fold site of Ga, with 4 N at 1.62 to 1.69 Å. One In lies on a 4-fold site of Ga, with 4 N at 2.10 to 2.14 Å. Those two atoms are 3.15 Å apart.", "energy_eV": {"HSE06": 1811.233}, "of_which_Kumagai_Oba_correction_eV": 0, "nearest_atoms": ["B -0.79 -1.36 0.00", "In 0.79 1.36 0.00", "N -0.87 0.16 -0.58", "N -2.13 -2.16 -0.53", "N 0.60 -2.12 -0.54", "N -0.76 -1.34 1.69", "N 2.55 0.43 -0.67", "N 0.84 1.42 2.11", "N 0.83 3.37 -0.67"]}], "search": {"charges_tried": [-2, -1, 0, 1, 2], "r2SCAN_relaxations_in_the_small_cell": 311, "r2SCAN_relaxations_in_the_main_cell": 17, "HSE06_relaxations": 5}, "host_crystal": {"lattice": "relaxed in r²SCAN", "primitive_cell_Å": ["3.1830 0.0000 0.0000", "-1.5915 2.7566 0.0000", "0.0000 0.0000 5.1833"], "atoms_Å": ["Ga 0.0000 1.8377 0.0001", "Ga 1.5915 0.9189 2.5917", "N 0.0000 1.8377 1.9530", "N 1.5915 0.9189 4.5447"], "static_permittivity_in_r2SCAN_xx_yy_zz": [9.6, 9.6, 10.6], "supercells": {"small": {"atoms": 72, "nearest_image_Å": 9.9}, "main": {"atoms": 156, "nearest_image_Å": 12.6, "matrix": [[3, -1, 1], [-2, -3, 2], [1, -2, -2]], "k_point": [0.23, 0.27, 0.25]}, "large": {"atoms": 312, "nearest_image_Å": 16.4}}}, "run_times": ["search of many r²SCAN relaxations, four at a time, in the small cell, 7 runs (72 atoms): 627 to 1,965 s each on 16 vCPUs (AMD EPYC).", "r²SCAN relaxation, in the main cell, 22 runs: 49 to 243 s each on 8 vCPUs (AMD EPYC, Intel Xeon).", "HSE06 band edges, in the primitive cell (4 atoms): 11 s on 32 vCPUs (AMD EPYC).", "r²SCAN band edges, in the primitive cell, 2 runs (4 atoms): 6 to 9 s each on 32 vCPUs (AMD EPYC).", "HSE06 relaxation, in the main cell, 6 runs: 6 to 23 s each on one H100.", "r²SCAN relaxation, in the large cell: 58 s on 32 vCPUs (AMD EPYC).", "r²SCAN relaxation, in the large cell, 2 runs: 5 to 10 s each on one H100."]}